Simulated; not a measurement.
{"formula": "BaEuI4", "space_group": "C2/c", "property": "orbital make-up of the electronic states", "method": {"name": "r²SCAN+rVV10, with Löwdin's projections of the states", "program": "our DFT code", "known_error": "In our tests on 61 crystals, our DFT code and VASP agreed within 0.05 eV on a centre and 1 point on a share nine times in ten, but another choice of orbitals often changes a share by 10 to 60% of itself, and typically moves a centre by 0.1 eV, or by 0.3 for an early metal's d and 0.7 for a metal's p."}, "notes": ["Our DFT code projects the states on free atoms' orbitals, made orthogonal by Löwdin's method, and our own script averages over energy, so counts and shares are approximate.", "A shell's centre is the mean energy of the middle 80% of its filled states, over all its element's atoms, and its marks are the means around their 10% and 90% points. Its count includes its share of the bonds, so a formally empty shell has one too.", "Energies are from the valence-band top, and states are counted down to −12 eV, or −17 for Ba 5p, Eu 5d and I 5p. A shell may have gaps between its marks, so its centre is a mean and needn't be a level. Weight in a distant band can pull a mark far out, and the centre too.", "The shares of the highest filled and the lowest empty state are means over any states that are degenerate with them. Those within 0.3 eV can differ, since a flatter band nearby can outweigh that state.", "The rest of the states lies in shells that aren't named, such as most elements' outer s, or in no orbital, as between the atoms. Most metals' empty p shells aren't projected on, so their neighbours' counts and shares take in part of that weight.", "The empty d shell of Ba is projected on for the shares, and not for the counts.", "The d shells of Ba and Eu are wide enough to take in part of the neighbours' states, so their weight in the filled states can be too high.", "These states are calculated without spin–orbit coupling, which would split Ba 5p, Eu 4f and I 5p.", "The remaining notes are on the crystal's structure and ground state.", "r²SCAN can make the volume of a compound of divalent Eu 5% too small.", "r²SCAN puts europium's filled 4f states too high, so the real gap may be much wider than r²SCAN's.", "With spin–orbit coupling a gap in r²SCAN+rVV10 is usually too narrow, so it needn't be nearer the real one than the gap without.", "r²SCAN+rVV10 can choose the wrong magnetic order, or give one to a crystal that really has none."], "caution": "The crystal's structure or ground state is in some doubt; see the notes after the results.", "values": {"filled_shells": {"Ba 5p": {"electrons_per_atom": 6.0, "centre_eV": -14.66, "lower_mark_eV": -14.9, "upper_mark_eV": -13.7}, "Eu 5d": {"electrons_per_atom": 1.3, "centre_eV": null, "lower_mark_eV": null, "upper_mark_eV": -3.0}, "Eu 4f": {"electrons_per_atom": 7.0, "centre_eV": -0.07, "lower_mark_eV": -0.1, "upper_mark_eV": 0.0}, "I 5p": {"electrons_per_atom": 5.5, "centre_eV": -3.62, "lower_mark_eV": -4.6, "upper_mark_eV": -2.7}}, "shares_within_0.3_eV_of_the_valence_band_top_percent": {"Eu 4f": 99, "I 5p": 1}, "shares_within_0.3_eV_of_the_conduction_band_bottom_percent": {"Eu 5d": 65, "Ba 5d": 18, "I 5p": 5, "the rest": 11}, "shares_of_the_highest_filled_state_percent": {"Eu 4f": 97, "I 5p": 3}, "shares_of_the_lowest_empty_state_percent": {"Eu 5d": 66, "Ba 5d": 17, "I 5p": 3, "the rest": 13}, "other_spins_edge_below_the_valence_band_top_eV": 2.41, "other_spins_edge_above_the_conduction_band_bottom_eV": 0.36, "top_and_bottom_have_opposite_spins": false}, "structure": {"cell": {"a": 10.282, "b": 16.563, "c": 8.068, "beta": 127.99}, "sites": [["Ba", "4e", 0, 0.1354, 0.25], ["Eu", "4e", 0, 0.5759, 0.25], ["I", "8f", 0.1428, 0.2847, 0.6359], ["I", "8f", 0.2336, 0.0343, 0.7529]], "relaxed_in": "r²SCAN+rVV10", "starting_structure": "a calculated one from the Alexandria database"}, "ground_state": {"method": "r²SCAN+rVV10", "program": "our DFT code", "energy_above_hull_meV_per_atom": 37, "magnetic_order": "ferromagnetic", "kind_of_order_is_decided_in_this_method": false}, "notes_on_the_results": {"notes": ["Part of Eu 5d lies far down, among the s bands, which pull its lower mark down to −13.8 eV, and can pull its centre too, which comes out at −5.48 eV, so neither is given as a value.", "The highest energy at which Ba 5p holds most of the states is −14.58 eV, and the next band begins 0.35 eV above that.", "The remaining notes are on the crystal's structure and ground state.", "Another structure of this formula, one built by analogy in space group C2/c too but with its atoms arranged differently, lies 10 meV per atom below the crystal.", "The magnetic order is undecided, since the lowest states are too close to rank with confidence.", "The gap depends on the order: in r²SCAN+rVV10 and on the same k-points, another state, with opposed spins and no net moment, has a gap that is 0.06 eV wider."]}, "run_times": {"this_property": ["Our DFT code, r²SCAN+rVV10 single point with density of states, 2 runs (12 atoms, 4×4×4 k-mesh, 8×8×8 k-mesh for the density of states, spin-polarised): 85 s to 3.2 min each on 16 vCPUs.", "Of these, the runs added for the analysis of the shells (methods run: r²SCAN+rVV10) used 51 vCPU-minutes.", "Of these, the runs added for the analysis of the band edges (methods run: r²SCAN+rVV10) used 23 vCPU-minutes.", "A calculation may also rest on runs that weren't added for it."]}}